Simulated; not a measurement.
{"formula": "Rb2HfSb2O6", "space_group": "C2/m", "property": "electric field gradients and quadrupole couplings", "method": {"name": "r²SCAN+rVV10", "program": "dft", "known_error": "In our tests on 74 crystals, 83 quadrupole couplings of various elements lay typically 10% from the measured ones, and within 25% four times in five, though small ones can be far off."}, "notes": ["The gradients are for atoms at rest. Vzz is the tensor's principal value of largest size. A coupling is the size of eQVzz/h, for the isotope's tabulated quadrupole moment Q (Stone, IAEA, INDC(NDS)-0833, 2021). A site's number counts its element's sites in the structure's order.", "Spin–orbit coupling is left out, which can move the gradients at and beside Hf and Sb. In our tests it moved some heavy elements' by next to nothing, and Bi's in Bi₂Se₃ by over half.", "The remaining notes are on the crystal's structure and ground state.", "The gap in r²SCAN+rVV10 is typically 20 to 30% too narrow, by our tests."], "values": {"sites": {"Rb": {"Vzz_1e21_V_per_m2": 5.8, "asymmetry": 0.02, "isotope": "87Rb", "quadrupole_coupling_size_MHz": 18.7, "highest_NQR_line_MHz": 9.36}, "Hf": {"Vzz_1e21_V_per_m2": 5.38, "asymmetry": 0.09, "isotope": "177Hf", "quadrupole_coupling_size_MHz": 438, "highest_NQR_line_MHz": 93.8}, "Sb": {"Vzz_1e21_V_per_m2": -33.5, "asymmetry": 0.0, "Vzz_axis": "along c", "isotope": "121Sb", "quadrupole_coupling_size_MHz": 440, "highest_NQR_line_MHz": 132}, "O1": {"Vzz_1e21_V_per_m2": 8.37, "asymmetry": 0.1, "isotope": "17O", "quadrupole_coupling_size_MHz": 5.18, "highest_NQR_line_MHz": 1.55}, "O2": {"Vzz_1e21_V_per_m2": 8.48, "asymmetry": 0.09, "isotope": "17O", "quadrupole_coupling_size_MHz": 5.25, "highest_NQR_line_MHz": 1.57}}}, "structure": {"cell": {"a": 10.213, "b": 5.893, "c": 7.338, "beta": 92.51}, "sites": [["Rb", "4i", 0.3274, 0, 0.8206], ["Hf", "2a", 0, 0, 0], ["Sb", "4i", 0.3425, 0, 0.2921], ["O", "4i", 0.1747, 0, 0.1579], ["O", "8j", 0.0792, 0.2541, 0.8405]], "relaxed_in": "r²SCAN+rVV10", "starting_structure": "a calculated one from the Alexandria database"}, "ground_state": {"method": "r²SCAN+rVV10", "program": "dft", "energy_above_hull_meV_per_atom": 60, "magnetic_order": "none"}, "notes_on_the_results": {"notes": ["By Löwdin's projections, Sb's p orbital along the axis of Vzz holds 0.99 electrons, and the two across it 0.56 each on average. These counts move charge from anions to cations, so they compare only between sites with like neighbours, and to about 0.03 electron. In our tests such counts followed large changes of a gradient, but not always those of about 10%."]}, "run_times": {"this_property": ["r²SCAN+rVV10 single point with electric field gradients (11 atoms, 180 k-points): 9 s on 16 vCPUs (Intel Xeon).", "r²SCAN+rVV10 single point (11 atoms, 180 k-points): 14 s on 16 vCPUs (Intel Xeon).", "Together these used 6.1 vCPU-minutes."]}}